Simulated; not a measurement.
{"formula": "C10H16B2Cl6P2", "space_group": "Cmc2_1", "property": "spin–orbit splittings at the band edges", "method": {"name": "r²SCAN with spin–orbit coupling", "program": "dft", "known_error": "In our tests on 11 semiconductors with no atom heavier than tellurium, r²SCAN's split-off energies were typically 5% under the measured ones (in Carrier and Wei, arXiv:cond-mat/0403409), while its gaps are usually too narrow, and its spin splittings have had only one test against measurement (Sakano et al., arXiv:1205.3005)."}, "notes": ["The bands, and so the gap, were made self-consistent with spin–orbit coupling, with no atom moved.", "Coordinates of k are in the reciprocal axes of the conventional cell.", "The remaining notes are on the crystal's structure and ground state.", "In a crystal of molecules, the gap in r²SCAN+rVV10 was typically 35 to 45% narrower than by G₀W₀ in our tests."], "structure": {"cell": {"a": 10.219, "b": 13.311, "c": 13.655}, "sites": [["C", "8b", 0.0686, 0.1174, 0], ["C", "8b", 0.0681, 0.2543, 0.1144], ["C", "8b", 0.137, 0.1862, 0.0573], ["C", "8b", 0.2208, 0.068, 0.506], ["C", "8b", 0.2225, 0.4179, 0.3585], ["H", "8b", 0.121, 0.3069, 0.1601], ["H", "8b", 0.1453, 0.1068, 0.548], ["H", "8b", 0.1522, 0.3851, 0.4097], ["H", "8b", 0.174, 0.4745, 0.3136], ["H", "8b", 0.2112, 0.4694, 0.0557], ["H", "8b", 0.2431, 0.1864, 0.0587], ["H", "8b", 0.2365, 0.1408, 0.8121], ["H", "8b", 0.2264, 0.3775, 0.9611], ["B", "4a", 0, 0.0303, 0.3487], ["B", "4a", 0, 0.3539, 0.6957], ["P", "8b", 0.148, 0.0236, 0.9263], ["Cl", "4a", 0, 0.0287, 0.7269], ["Cl", "4a", 0, 0.168, 0.3486], ["Cl", "4a", 0, 0.2828, 0.5779], ["Cl", "4a", 0, 0.491, 0.6656], ["Cl", "8b", 0.1491, 0.3231, 0.7668]], "relaxed_in": "r²SCAN+rVV10", "starting_structure": "a measured one from the Crystallography Open Database"}, "values": {"r²SCAN_gap_without_the_coupling_eV": 4.31, "r²SCAN_gap_with_the_coupling_eV": 4.31, "valence_top_at": "zone-boundary point k = (0, 1, 0)", "conduction_bottom_at": "zone-boundary point k = (0, 1, 0)", "valence_spin_splitting_meV": 0, "valence_spin_splitting_coefficient_α_eV_Å": "under 0.05", "conduction_spin_splitting_meV": 0, "conduction_spin_splitting_coefficient_α_eV_Å": "under 0.05"}, "ground_state": {"method": "r²SCAN+rVV10", "program": "dft", "energy_above_hull_meV_per_atom": 35, "magnetic_order": "none"}, "notes_on_the_results": {"notes": ["Without the coupling, neither edge is a threefold level that lies clear of the other bands, so no split-off energy is given.", "Spins at the valence edge: the band's two branches lie within 1 meV of each other. Near the zone-boundary point k = (0, 1, 0) they have no splitting that is linear in k, or one with a coefficient under 0.05 eV Å. The fit gives about 0.014, which is too small to be resolved here.", "Spins at the conduction edge: the band's two branches lie within 1 meV of each other. Near the zone-boundary point k = (0, 1, 0) they have no splitting that is linear in k, or one with a coefficient under 0.05 eV Å."]}, "run_times": {"this_property": ["r²SCAN single point, 2 runs (72 atoms): 11 s (16 k-points) and 24 s (48 k-points) on 16 vCPUs (AMD EPYC).", "r²SCAN single point with band energies, 3 runs (72 atoms, 16 k-points): from 34 s (bands at 14 k-points) to 71 s (bands at 52 k-points) on 16 vCPUs, summing to 2.5 min.", "r²SCAN+SOC single point with band energies (72 atoms, 16 k-points, with a search for the band edges over many further k-points): 3.2 min on 16 vCPUs (AMD EPYC).", "Together these used 1.7 vCPU-hours."]}}